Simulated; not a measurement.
{"formula": "Sr2Sn", "space_group": "Fm-3m", "property": "Mössbauer parameters", "of": {"nucleus": "119Sn"}, "method": {"name": "r²SCAN", "program": "dft", "known_error": "In our tests its isomer shifts missed 27 measured ones by 0.12 mm/s on average, and its splittings were typically a quarter off, and too large for tin(II)."}, "notes": ["The parameters are for atoms at rest. Velocities are for the γ ray of 23.87 keV.", "The isomer shift is against CaSnO₃ or SnO₂, from the density at the nucleus by a straight line that is fitted to the measured shifts of 27 sites. How well it ranks similar crystals hasn't been tested.", "The values leave out spin–orbit coupling."], "values": {"sites": {"Sn": {"isomer_shift_mm_per_s": 1.78, "quadrupole_splitting_mm_per_s": 0}}}, "structure": {"cell": {"a": 8.009}, "sites": [["Sr", "8c", 0.25, 0.25, 0.25], ["Sn", "4a", 0, 0, 0]], "relaxed_in": "r²SCAN", "starting_structure": "a calculated one from the Alexandria database"}, "ground_state": {"method": "r²SCAN", "program": "dft", "energy_above_hull_meV_per_atom": 16, "magnetic_order": "none"}, "notes_on_the_results": {"notes": ["By Löwdin's projections, Sn's valence shell holds 1.34 s and 3.59 p electrons. These counts move charge from anions to cations, so they compare only between sites with like neighbours, and to about 0.03 electron. In a few test crystals an s electron was worth about +3.6 mm/s of shift, and a p electron −0.4.", "The remaining notes are on the crystal's structure and ground state.", "The crystal lies 16 meV per atom above another structure of this formula, a measured one (COD 1528200) in space group Pnma.", "At its size, the gap in r²SCAN is typically 20 to 40% too narrow, by our tests, and can be under half the real one."]}, "run_times": {"this_property": ["r²SCAN single point with electric field gradients (3 atoms, 7×7×7 k-mesh): 3 s on 4 vCPUs (AMD EPYC).", "r²SCAN single point (3 atoms, 7×7×7 k-mesh): 5 s on 4 vCPUs (AMD EPYC).", "Together these used 32 vCPU-seconds."]}}